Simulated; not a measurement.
{"formula": "C2H9BKN", "space_group": "P2_1/c", "property": "point defect", "of": {"defect": "S on N's site"}, "method": {"name": "r²SCAN+rVV10 supercell at one k-point, searched from several starting structures in PBEsol, relaxed in VASP, given its energies by single points in our DFT code, corrected for its size, and set against HSE06's band edges", "program": "VASP 6.6.1 for the supercells' structures, with our DFT code for their energies, our DFT code for the band edges and the permittivity, and pydefect 0.10.1 for the correction", "known_error": "Twenty donors' levels were 0.15 eV from measured ones on average, but the seven deeper than 0.1 eV were 0.4 off and the worst 1.4; formation energies were 0.5 eV off for Schottky and Frenkel pairs, nearly all in halides, and a like calculation of neutral oxygen vacancies was 0.8 eV off. All those tests but the oxygen vacancies' had VASP's energies for the supercells, and not our DFT code's. The cells weren't relaxed again in our DFT code, which would usually change the energies only slightly. A capture's relaxation and emission peak are more sensitive to that."}, "notes": ["Charges from +1 to −1 were calculated, in a supercell of 112 atoms whose images lie 10.7 Å apart. There, at one mean-value k-point, away from Γ, VASP relaxed ten defect structures with PBEsol, and then, with r²SCAN+rVV10, the best at each charge that the defect held. A relaxation stops, often at its first step in the second functional, once it is predicted to gain under 4 meV more in the first or 8 meV in the second, and that gain is counted. One that runs out of steps may have up to 50 meV left. The size correction (after Kumagai and Oba) uses a static permittivity of 3.4 to 3.7 by axis.", "The remaining notes are on the crystal's structure and ground state.", "The gap in r²SCAN+rVV10 is typically 20 to 30% too narrow, by our tests."], "caution": "Some of these results are doubtful; see the notes after them.", "structure": {"cell": {"a": 10.645, "b": 5.347, "c": 9.373, "beta": 95.32}, "sites": [["K", "4e", 0.1387, 0.0264, 0.1841], ["B", "4e", 0.1524, 0.4984, 0.3454], ["C", "4e", 0.3493, 0.1884, 0.9624], ["C", "4e", 0.3632, 0.5868, 0.2664], ["N", "4e", 0.2856, 0.0976, 0.8294], ["H", "4e", 0.092, 0.1617, 0.905], ["H", "4e", 0.0971, 0.5396, 0.2257], ["H", "4e", 0.1509, 0.6958, 0.4172], ["H", "4e", 0.2925, 0.1671, 0.5081], ["H", "4e", 0.3201, 0.6427, 0.1606], ["H", "4e", 0.3679, 0.039, 0.0438], ["H", "4e", 0.377, 0.7578, 0.3333], ["H", "4e", 0.4413, 0.2296, 0.4459], ["H", "4e", 0.4572, 0.5125, 0.2519]], "relaxed_in": "r²SCAN+rVV10", "starting_structure": "a measured one from the Crystallography Open Database"}, "values": {"host_band_gap_eV": 5.02, "stable_charges": [1, 0, -1], "transition_levels": [{"charges": "+1/0", "above_valence_band_eV": 2.59, "below_conduction_band_eV": 2.43}, {"charges": "0/-1", "above_valence_band_eV": 3.05, "below_conduction_band_eV": 1.97}], "formation_energy_with_fermi_level_at_valence_band_top_eV": {"+1": 0.88, "0": 3.47, "-1": 6.52}, "formation_energy_with_fermi_level_in_mid_gap_eV": 3.39, "growth_for_these_energies": {"chemical_potentials_from_elements_at_0_K_eV": {"S": -3.21, "N": -1.63}, "in_equilibrium_with": ["the phases into which the crystal would decompose, in its place", "solid BN from the Materials Project", "solid CH₄ from the Materials Project", "solid KH from the Materials Project", "solid KC₈ from the Materials Project", "solid K₂S from the Materials Project", "solid KBH₄ from the Materials Project"]}, "unpaired_electrons": {"+1": 0, "0": 1, "-1": 0}, "capture_of_a_carrier": {"charge_before": 0, "captures": "hole", "zero_phonon_line_eV": 2.59, "relaxation_energy_eV": null, "mean_phonon_energy_meV": null, "huang_rhys_factor": null, "classical_barrier_to_nonradiative_capture_eV": null, "emission_peak_if_radiative_eV": null, "emission_width_at_300_K_eV": null}}, "ground_state": {"method": "r²SCAN+rVV10", "program": "our DFT code", "energy_above_hull_meV_per_atom": 138, "magnetic_order": "none"}, "notes_on_the_results": {"notes": ["Aligned by the mean electrostatic potential, HSE06's valence-band top lies 0.60 eV below r²SCAN+rVV10's, and its conduction-band bottom 0.37 eV above r²SCAN+rVV10's, whose gap is 4.05 eV with the supercell's settings. Unless it is said below, a deep level stays put while those edges move, so its depth changes by that edge's shift.", "The formation energies and levels are from single points in our DFT code with r²SCAN+rVV10, at the same k-point, on the structures that VASP relaxed: the perfect cell's and the defect's at charges of +1, 0 and −1. The elements' energies are our DFT code's too, as the chemical potentials are. The structures, the spins, the orbitals that decide which states count and the relaxation that follows a capture are VASP's. So are r²SCAN's own gap and band edges above, and the energy by which the perfect crystal traps a carrier, which therefore compares only roughly with the energies here.", "At a charge of +1, it has 2 C at 1.79 Å and 1 B at 1.93 Å, where N had 2 C at 1.45 Å and 1 B at 1.53 Å, and lies 0.4 Å off the site. At a charge of 0, with one unpaired electron and 81% of the atoms' spin on one C, it has 1 C at 1.80 Å and 1 B at 1.91 Å, where N had 2 C at 1.45 Å and 1 B at 1.53 Å (of which 1 C is now 3.57 Å away), and lies 1.4 Å off the site, and 2 H atoms have moved 1.9 to 2.5 Å off their sites. At a charge of −1, it has 1 C at 1.79 Å and 1 B at 1.91 Å, where N had 2 C at 1.45 Å and 1 B at 1.53 Å (of which 1 C is now 3.71 Å away), and lies 1.6 Å off the site, and one H atom has moved 2.5 Å off its site.", "By these energies the crystal can't form from H₂ and N₂ at 1000 K and 1 bar (−0.71 eV for H and −1.03 eV for N), so, of the growths that its competing phases allow, the one that needs the least of those gases is taken, whether or not it is the best. These energies put the crystal 138 meV per atom above its competing phases of other formulas, so it is taken as level with them, which narrows the chemical potentials' range or fixes them.", "At a charge of 0 the defect can capture a hole from the valence-band top, which frees 2.59 eV. The energy that the atoms then give to phonons is uncertain, since before they move the captured carrier may lie partly in a band, so it isn't given, and nor is what follows from it. Any error in HSE06's gap passes into these energies. The hole is taken from its band's edge, though by this method it first traps itself in this crystal, by 0.76 eV, which would lower the zero-phonon line by as much.", "No growth is in equilibrium with so unstable a crystal. Its own atoms' chemical potentials are on average 0.14 eV higher than those that are used, and one element's may be many times that, which would shift the formation energies, but not the levels. The supercell's shape and volume were held, and the strain around this S reaches its images, so the formation energies may be too high or too low.", "Only the nearest neighbours are listed, so longer bonds may be left out. HSE06 often makes so wide a gap too narrow, by a few tenths of an eV or, in the widest, by over 2 eV, so levels may lie further from one edge or both than is given, and one just inside the true gap may be missed. The edges' error also passes into the formation energies of charged states, and of those with a shallow or localised carrier.", "The remaining notes are on the crystal's structure and ground state.", "Its volume ends 7% smaller than in the measured structure from which it began. The calculation leaves out thermal and zero-point expansion."]}, "run_times": {"this_property": ["Our DFT code, r²SCAN single point, 2 runs (56 atoms): 7 s (24 k-points) and 13 s (80 k-points) on 16 vCPUs (AMD EPYC).", "Our DFT code, r²SCAN single point with band energies, 2 runs (56 atoms, 24 k-points): 8 s (bands at 10 k-points) and 13 s (bands at 55 k-points) on 16 vCPUs (AMD EPYC).", "Our DFT code, HSE06 single point (56 atoms, 12 k-points): 68 s on 16 vCPUs (AMD EPYC).", "Our DFT code, r²SCAN single point with band energies (56 atoms, 48 k-points, bands at 4 k-points): 26 s on 16 vCPUs (Intel Xeon).", "Our DFT code, r²SCAN DFPT Γ-point phonons, permittivity and Born charges with their ground state (56 atoms, 24 k-points, further k-points of its own for the field's response): 1.8 min on 16 vCPUs (Intel Xeon).", "pydefect, finite-size charge corrections, 15 runs: 2 to 3 s each on 4 vCPUs, summing to 31 s.", "Our DFT code, r²SCAN+rVV10 single point, 4 runs (112 atoms, 1 k-point): from 40 s (charged cell) to 73 s (spin-polarised) on 4 vCPUs (Intel Xeon), summing to 3.2 min.", "Our DFT code, r²SCAN+rVV10 single point with band energies (56 atoms, 48 k-points, bands at 4 k-points): 62 s on 4 vCPUs (Intel Xeon).", "Its runs, timed or not, include those on the perfect crystal, and any on an element, but not those behind its hull of competing phases."]}}